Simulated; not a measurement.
{"defect": "a dangling bond on Si, backed by two Si and one O", "passivant": "As in place of the Si", "place": "0.5 Å into the Si from interface 4, the lower (001) face of Si under SiO₂", "stack": "HfO₂/SiO₂ on Si(001)", "series": ["one dangling bond's passivants (at H114, a dangling bond on Si, backed by two Si and one O) in a stack of HfO₂/SiO₂ on Si(001), by the passivant", "As in place of the Si on the dangling bonds in a stack of HfO₂/SiO₂ on Si(001)", "As in place of the X (X is the site's own atom), at the dangling bond that H114 leaves in a stack of HfO₂/SiO₂ on Si(001), and in stacks of the same bonding, by the channel's share of Ge"], "model": "The clean cell has 289 atoms and is 10.9 × 10.9 Å in the plane. It repeats 16 Å of Si, 6 Å of amorphous SiO₂, 10 Å of amorphous HfO₂ and 6 Å of amorphous SiO₂, with no vacuum. The cell is a periodic stack of 16 Å of Si(001), at its own r²SCAN lattice in the plane, and 10 Å of amorphous HfO₂, of about 9.5 g/cm³, with 6 Å of amorphous SiO₂ between them on each side. The channel's two faces have 24 Si–O and 4 Si–H bonds, and 2 Si–Si between their own atoms. The film has just enough oxygen to close every shell. The learned potentials NEP89 and PET-MAD melted the film and cooled it over about 160 ps, with restraints that kept the faces' chosen bonds, the layers and a small dipole, and kept it from crystallising. It was chosen from several such quenches for a clean gap and a weak field in the channel, in r²SCAN. r²SCAN made and undid 24 defects in it, to let it settle, and relaxed its atoms and its period. A real interface has many local structures, and this is only one model.", "method": "Plane-wave PAW DFT in our DFT code, with waves that fade out about a cutoff of 510 eV and end at 561, the one k-point (¼, ¼, ¼) and 0.01 eV of Gaussian smearing. The meta-GGA r²SCAN and the screened hybrid HSE06 each relaxed all the atoms, at a fixed lattice. The learned potential PET-MAD, which knows no charge, relaxed 10 starts of the bare defect and 13 with the passivant, and proposed their forms. Rough neutral single points, and then the relaxed states' orbitals, suggested which charges could be stable with the Fermi level between about -1.6 and 2.7 eV on HSE06's scale below. No charge past ±4 was tried, nor past ±2 in a cell that differs from the clean one only by an O atom or an added H. r²SCAN relaxed the likeliest forms, and any that were built by rule, with the charge +1, 0 or −1 when bare and +2, 0, −1 or −2 with the passivant. HSE06 relaxed the lowest of them, and further starts. Each charge's lowest state was then solved again with a free spin and a search for lower electronic states. A charge counts only if it stays at the defect, and its periodic images are removed by this study's own solution of Komsa and Pasquarello's model for layered dielectrics. The single points are only of the charges that HSE06 holds. So small a cell can't show a shallow level. A layer's band edges are calculated apart, in the same functional on a k-mesh, and lined up by the potential at its inner atoms. They are the bulk material's, and lack a thin layer's confinement, though a monolayer's are those of the lone sheet. A crystal's have r²SCAN's shift from spin–orbit coupling, which nothing else has, and a glass's lie in the tails of its bands. No energy has vibrations or temperature.", "known_errors": "Against 10 measured activation energies of H₂'s reaction with dangling bonds and of the H's loss, with zero-point terms, HSE06 was 0.35 eV off on average (16% of their size). That missed our marks, but beat predicting no change between like cases. The others' mean misses were: HISS 0.36 eV (17%), r²SCAN 0.39 eV (18%). At the Si and Ge of a channel, its barriers counted from H₂ in the gas were on average 0.33 eV too low (21%), and its energies to free an H atom 0.48 eV too high (18%). Some of the measured barriers count from H₂ dissolved in the oxide, which could move that first error by 0.1 eV (6%) either way. Those are all in Si, SiGe, SiC or SiO₂, and no other material's, passivant's or step's energy was checked. r²SCAN's anharmonic X–H stretches were on average 2.6% from 12 measured ones, some of them on free surfaces. That failed our check, as it did no better between like cases than predicting no change. Against 10 measured levels of dangling bonds at Si and SiC under SiO₂, HSE06 was 0.58 eV off on average (28% of the gap). That failed our check, as it did no better between like cases than predicting no change. On Si its +1/0 levels were on average 0.31 eV too low (28%), and its 0/−1 levels 0.13 eV too high (12%). On SiC those of a C adatom over a second-layer C, which may not be the measured centre, were 2.01 eV too high (62%). Against 46 measured levels of main-group defects in bulk crystals, placed in the middle of such stacks' channels, HSE06 gave a value for 43, and was 0.13 eV off on average (7% of the gap). That missed our marks, but beat predicting no change between like cases. Against 24 measured levels of transition metals placed likewise, HSE06 was 0.18 eV off on average (13% of the gap). That passed our check. Against 9 measured levels in insulators, which are less surely assigned, HSE06 gave a value for 7, and was 0.54 eV off on average (8% of the insulator's calculated gap), mostly too low. That missed our marks, but beat predicting no change between like cases. Against 36 measured valence offsets at insulators, HSE06 was 0.73 eV off on average (36% of their size), mostly too low. That missed our marks, but beat predicting no change between like cases. HSE06's isotropic hyperfine couplings were a median of 22% from 9 measured ones. That missed our marks, but beat predicting no change between like cases. This stack's HSE06 barrier for holes from Si into amorphous SiO₂, as a mean over its interfaces, is 0.61 eV (14%) under the median of 4 laboratories' measurements. This stack's HSE06 barrier for holes from amorphous HfO₂ into amorphous SiO₂, as a mean over its interfaces, is 0.54 eV (53%) under the median of 2 laboratories' measurements. This stack's HSE06 barrier for electrons from the valence edge of Si into amorphous SiO₂, as a mean over its interfaces, is 0.63 eV (15%) under the median of 2 laboratories' measurements. A 4×4 k-mesh moved r²SCAN's formation energies of seven defects by up to 0.03 eV (about 1%) in a stack on Si that is 12 Å wide, and a Si vacancy's by 0.18 eV (about 5%) in one of 11 Å. The search for forms had one round unless the method says two, and it can miss a lower one, above all in a glass. After one round, a harder search put some charge over 0.1 eV lower in r²SCAN in 18 of 70 random defects, by 0.55 eV on average (19% of those formation energies) and up to 1.3. After two, a third round did so in 8 of 50 others, by 0.47 eV on average (23% of those formation energies) and up to 1.0. A state with fewer than two unpaired electrons had our DFT code's light search for lower electronic states, and its standard one lowered none of 180 such states. In 139 defects, VASP's r²SCAN levels on the same structures differed by 0.02 eV on average (0.8% of the first layer's HSE06 gap). In 73 cases drawn at random, a wider search from another seed found a passivated form over 0.1 eV lower in r²SCAN for 21, by up to 3.44 eV (74% of its binding energy). In 69 cases, VASP's r²SCAN binding energy on the same structures differed by 0.03 eV on average (0.5%).", "notes": ["With the passivant: Other charges were tried only in r²SCAN, which gave none that HSE06 took up. This cell can't show a shallow level."], "conventions": "Edges, levels and orbitals count from each functional's own valence edge of Si, where that layer comes nearest to the bare defect. A built-in field makes that edge vary with depth, which moves any energy that changes the charge. A binding energy is what it takes to remove the passivant, and a reaction energy is negative where passivation gives energy off. A solid element has its r²SCAN structure, with rVV10 for As, a dense k-mesh, and no spin unless it's Cr, Mn, Fe, Co or Ni. An energy at an edge or at mid-gap has the Fermi level there in Si, and each defect in its lowest held charge. Atoms keep their numbers in the clean stack, added ones follow those, and z runs across the layers. Each near atom is at its periodic image nearest the defect, so a bond may cross the cell's edge. An IAO charge is an atom's charge in our DFT code's intrinsic atomic orbitals.", "band_edges_eV": {"HSE06": {"Si": {"valence": 0.0, "conduction": 1.13}, "amorphous HfO₂": {"valence": -3.22, "conduction": 2.34}, "amorphous SiO₂": {"valence": -3.77, "conduction": 3.7}}, "HISS": {"Si": {"valence": 0.0, "conduction": 1.41}, "amorphous HfO₂": {"valence": -3.63, "conduction": 2.73}, "amorphous SiO₂": {"valence": -4.29, "conduction": 4.25}}, "TASK": {"Si": {"valence": 0.0, "conduction": 1.0}, "amorphous HfO₂": {"valence": -2.97, "conduction": 2.35}, "amorphous SiO₂": {"valence": -3.56, "conduction": 4.93}}, "r²SCAN": {"Si": {"valence": 0.0, "conduction": 0.76}, "amorphous HfO₂": {"valence": -2.72, "conduction": 1.73}, "amorphous SiO₂": {"valence": -3.18, "conduction": 3.18}}, "G₀W₀ from HSE06, in the bulk crystal, on HSE06's scale, with no like correction to the defect's levels": {"known_error": "G₀W₀'s edges aren't shown to be better than the hybrids'. It has no vertex terms or vibrations, its gap of Si is 1.41 eV, or 26% over the 1.12 measured at room temperature, and a start from r²SCAN made seven crystals' gaps 6 to 15% narrower.", "Si": {"valence": -0.55, "conduction": 0.86}}}, "reaction_energy_at_mid-gap_eV": {"exchanging atoms with grey As and Si": {"HSE06": -0.13, "HISS": -0.11, "r²SCAN": -0.05}}, "effect on the gap of Si": {"bare, it has a deep level in the gap; with the passivant, it is neutral across the gap": ["HSE06", "HISS"], "bare, it is neutral across the gap; with the passivant, it is neutral across the gap": ["r²SCAN"]}, "lowest_held_charges_as_the_Fermi_level_rises_through_that_gap": {"bare": {"HSE06": ["+1", "0", "−1"], "HISS": ["+1", "0"], "TASK": ["0", "−1"], "r²SCAN": ["0"]}, "passivated": {"HSE06": ["0"], "HISS": ["0"], "r²SCAN": ["0"]}}, "charge_transition_levels_eV": {"bare": {"+1/0": {"HSE06": 0.24, "HISS": 0.35, "TASK": -0.19, "r²SCAN": -0.03}, "0/−1": {"HSE06": 1.09, "HISS": 1.45, "TASK": 0.81, "r²SCAN": 0.84}}, "passivated": "No deep level was found."}, "agreement_of_the_functionals": {"all_give_the_reaction_with_the_elements_one_sign": true, "all_give_one_effect_on_the_gap": false}, "bare_at_mid-gap_in_HSE06": [{"charge": "0", "net_spin_moment_mu_B": 1, "atoms": [{"atom": "Si4", "bonds_angstrom": {"O110": 1.639, "Si10": 2.335, "Si15": 2.344}, "bond_angles_degrees": [103.5, 103.7, 115.3], "iao_charge": 0.53, "iao_charge_in_the_clean_stack": 0.7}], "largest_move_of_a_host_atom_angstrom": {"within 5 Å": 0.03, "beyond": 0.01}, "hirshfeld_spins": {"Si4": 0.59}, "hyperfine_couplings_MHz": [{"atom": "Si4", "isotope": "Si-29", "isotropic": -445.8, "principal_values": [-576.1, -382.0, -379.4]}, {"atom": "Si15", "isotope": "Si-29", "isotropic": -39.5, "principal_values": [-52.4, -34.1, -32.2]}, {"atom": "Si10", "isotope": "Si-29", "isotropic": -35.4, "principal_values": [-52.0, -27.9, -26.2]}, {"atom": "O110", "isotope": "O-17", "isotropic": -28.4, "principal_values": [-45.4, -20.3, -19.6]}], "localised_orbitals": [{"eV": -0.21, "spin": "up", "filling": 1.0, "share_on_the_near_atoms": 0.72, "largest_shares": {"Si4": 0.39, "Si10": 0.07, "Si15": 0.07}}, {"eV": 1.5, "spin": "down", "filling": 0.0, "share_on_the_near_atoms": 0.47, "largest_shares": {"Si4": 0.22, "Si10": 0.05, "Si15": 0.05}}], "included_correction_for_periodic_images_eV": 0.0}], "passivated_in_HSE06": [{"charge": "0", "net_spin_moment_mu_B": 0, "atoms": [{"atom": "As290", "bonds_angstrom": {"O110": 1.791, "Si10": 2.412, "Si15": 2.421}, "bond_angles_degrees": [94.5, 96.4, 105.1], "iao_charge": 0.39}], "new_bonds_angstrom": {"Si10–As290": 2.41, "Si15–As290": 2.42, "O110–As290": 1.79}, "largest_move_of_a_host_atom_angstrom": {"within 5 Å": 0.06, "beyond": 0.01}, "included_correction_for_periodic_images_eV": 0.0, "near_atoms_angstrom": {"As290": [0.0, 0.0, 0.0], "O110": [-1.26, -1.24, -0.3], "Si10": [-1.41, 1.35, 1.41], "Si15": [1.33, -1.33, 1.52], "Si3": [-2.23, -2.46, 0.15], "Si18": [0.01, 2.72, 2.76], "Si7": [2.92, -2.56, 0.28], "Si19": [-2.74, -0.03, 2.78], "O115": [2.81, 2.5, -1.09], "Si23": [2.76, 0.03, 2.81], "Si20": [0.06, -2.74, 2.9], "Si1": [-2.65, 3.04, 0.2], "O155": [-1.92, -1.54, -3.35], "O117": [2.51, -3.16, -1.18], "O113": [-2.45, -3.26, -1.25], "O108": [4.04, -1.42, 0.01], "O109": [-1.39, 4.05, -0.05]}}], "charges_tried_and_not_held_with_the_passivant": {"r²SCAN": {"+2": "a hole lay in the stack's own filled states, wholly or in part", "−1": "an electron lay in the stack's own empty states, wholly or in part", "−2": "an electron lay in the stack's own empty states, wholly or in part"}}, "run_times": ["r²SCAN relaxation in our DFT code, 8 runs (288 to 289 atoms): 156 to 419 s each on 16 vCPUs (AMD EPYC).", "search of the defect's forms with the learned potential PET-MAD, 2 runs (288 atoms): 217 to 337 s each on 16 vCPUs (AMD EPYC).", "r²SCAN single point with a search for lower states in our DFT code, 4 runs (288 to 289 atoms): 178 to 236 s each on 32 vCPUs (AMD EPYC).", "r²SCAN rough single points on the proposed forms in our DFT code, 2 runs (288 atoms): 101 to 332 s each on 16 vCPUs (AMD EPYC, Intel Xeon).", "HSE06 relaxation in our DFT code (289 atoms): 481 s on 32 vCPUs (AMD EPYC).", "HSE06 single point with a search for lower states in our DFT code, 3 runs (288 to 289 atoms): 65 to 76 s each on one H100.", "HSE06 relaxation in our DFT code, 2 runs (288 atoms): 23 s each on one H200.", "HSE06 relaxation in our DFT code, 2 runs (288 atoms): 21 to 43 s each on one H100.", "HSE06 single point with a search for lower states in our DFT code, 2 runs (288 atoms): 70 s each on one H200.", "HISS single point with a search for lower states in our DFT code, 4 runs (288 to 289 atoms): 90 to 111 s each on one H200.", "TASK single point with a search for lower states in our DFT code, 4 runs (288 to 289 atoms): 183 to 395 s each on 32 vCPUs (AMD EPYC).", "r²SCAN relaxation in our DFT code, 7 runs (288 atoms): 12 to 35 s each on one H100.", "r²SCAN single point with a search for lower states in our DFT code (288 atoms): 21 s on one H100.", "HISS single point with a search for lower states in our DFT code (288 atoms): 93 s on one H100."]}